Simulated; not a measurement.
{"formula": "RbCr3Se3", "space_group": "P6_3/m", "property": "magnetic ordering temperature, exchange couplings and magnons", "method": {"name": "r²SCAN linear response, with a classical Monte Carlo", "program": "The DFT code and UppASD 6.0.2"}, "notes": ["The spins are turned slightly, with all the electrons free to relax, and the energy is mapped on E = −Σ J e·e over pairs of unit vectors, so a positive J favours parallel spins.", "The magnons are from linear spin-wave theory without anisotropy.", "The Curie–Weiss temperature is much rougher than an ordering temperature, and can have the wrong sign where couplings compete.", "A coupling's neighbours are the number of such pairs that an atom of its first site has, on average.", "With the same couplings, quantum spins S would have mean-field and Curie–Weiss temperatures (S + 1)/S times as large as these classical ones.", "The remaining notes are on the crystal's structure and ground state.", "r²SCAN can choose the wrong magnetic order, or give one to a crystal that really has none."], "caution": "Some of these results are doubtful; see the notes after them.", "values": {"neel_temperature_K": null, "mean_field_temperature_K": 914, "curie_weiss_temperature_K": -1360, "model_keeps_the_order": true, "magnon_bandwidth_meV": 207, "fastest_magnon_speed_km_per_s": 68, "slowest_magnon_speed_km_per_s": 8.9, "mean_spins_with_what_they_induce_μB": {"Cr": 3.49}, "chief_couplings": [{"pair": "Cr–Cr", "distance_Å": 2.85, "neighbours": 4, "spins": "opposed", "J_meV": -72.6}, {"pair": "Cr–Cr", "distance_Å": 3.01, "neighbours": 2, "spins": "parallel", "J_meV": -46.3}, {"pair": "Cr–Cr", "distance_Å": 4.15, "neighbours": 2, "spins": "opposed", "J_meV": -4.1}, {"pair": "Cr–Cr", "distance_Å": 4.53, "neighbours": 2, "spins": "parallel", "J_meV": 16.4}, {"pair": "Cr–Cr", "distance_Å": 6.34, "neighbours": 2, "spins": "opposed", "J_meV": -0.6}]}, "structure": {"cell": {"a": 9.325, "c": 4.532}, "sites": [["Rb", "2c", "1/3", "2/3", 0.25], ["Cr", "6h", 0.033, 0.2005, 0.25], ["Se", "6h", 0.338, 0.2817, 0.25]], "relaxed_in": "r²SCAN", "starting_structure": "a guess, made by putting other elements into another crystal's structure, and relaxing or resizing it with learned potentials"}, "ground_state": {"method": "r²SCAN", "program": "dft", "energy_above_hull_meV_per_atom": 0, "magnetic_order": "antiferromagnetic"}, "notes_on_the_results": {"notes": ["In this calculation it is an insulator.", "All of one atom's couplings add up to: Cr +236 meV. In such a sum each counts as positive where it favours this order. The model fades them out between 7 and 14 Å, and each sum is of the faded ones, though the chief couplings are given whole. In the model, parallel spins lie 294 meV per spin above this order, with the structure held.", "In the model this order is stable against every small turn, so no spiral, canting or other order lies lower.", "In a classical Monte Carlo (UppASD) it orders at 233 K, against 914 K in mean field. Its couplings of over a twentieth of the strongest join the spins only into chains. The Monte Carlo's figure then rests on what little holds the order together, and on the shape of the sample that was simulated, so it isn't given as a value. Whether and where the real crystal orders would also depend on quantum fluctuations and on the anisotropy, which is left out.", "The response is on a k-mesh of 128 points, with a smearing of 0.05 eV.", "For Cr, Mn, Fe and Ni, r²SCAN's couplings are usually too strong (judging by Alaei et al., arXiv:2504.15764). Classical spins order too low, which partly hides that in the temperature.", "The remaining notes are on the crystal's structure and ground state.", "Without a U, the gap in r²SCAN of a compound with moments on an open d shell can be several times too narrow."]}, "run_times": {"this_property": ["r²SCAN single point (14 atoms, 54 k-points, spin-polarised, light settings): 26 s on 4 vCPUs (Intel Xeon).", "r²SCAN single point with exchange couplings (14 atoms, 128 k-points, spin-polarised): 4.0 min on 16 vCPUs (Intel Xeon).", "UppASD, classical Heisenberg Monte Carlo temperature scan with the model's ground state and spin waves (6 spins and 624 couplings per cell, supercells of some thousands of spins): 3.5 min on 2 vCPUs (AMD EPYC).", "Together these used 73 vCPU-minutes."]}}